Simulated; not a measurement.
{"material": "amorphous Sn₅₁Zn₂₂W₂₀Ga₇ oxide", "nominal_atomic_percent": {"Ga": 2.38, "O": 66.04, "Sn": 17.32, "W": 6.79, "Zn": 7.47}, "how_its_cells_were_made": "The learned potential PET-MAD-S 1.6 cooled 6 melts of about 100 atoms (starting temperature 3000 to 3600 K) at 66 to 80 K/ps, with its pressure corrected to DFT's, to 45% of their starting temperature, and then to 300 K in a few ps. VASP, in r²SCAN+rVV10 without spin, then relaxed each glass's atoms and volume at 0 K. Springs kept the hot anions from pairing. So fast a quench leaves more disorder than a real glass has, and the composition may really crystallise or unmix.", "cell": "Number 3 of 6. One cell's values scatter about the glass's.", "atoms_in_the_cell": {"Ga": 2, "O": 68, "Sn": 18, "W": 7, "Zn": 8}, "structure": {"method": "A learned potential's quench, last relaxed in r²SCAN+rVV10 by our DFT code.", "cubic_cell_side_angstrom": 11.197, "positions_angstrom": {"Ga": [[0.4, 2.95, 9.62], [9.53, 1.36, 0.03]], "O": [[2.57, 9.62, 4.62], [5.72, 7.12, 10.49], [8.03, 1.46, 8.14], [0.77, 5.14, 2.59], [6.22, 5.52, 1.28], [8.83, 8.01, 10.63], [4.42, 8.64, 8.06], [5.99, 2.32, 5.79], [9.84, 1.39, 4.9], [9.08, 2.91, 6.7], [2.79, 0.39, 9.01], [0.6, 4.14, 5.49], [1.86, 8.34, 2.33], [3.65, 3.85, 4.83], [5.23, 10.47, 6.38], [7.87, 6.87, 3.24], [7.49, 9.13, 1.52], [3.2, 9.17, 10.77], [0.17, 9.68, 9.66], [10.18, 11.02, 7.5], [5.1, 3.37, 10.86], [6.32, 4.88, 3.97], [7.07, 6.95, 7.94], [4.08, 1.1, 0.34], [3.14, 6.41, 3.16], [11.02, 8.7, 5.29], [0.54, 1.92, 7.86], [4.75, 5.59, 6.34], [7.3, 1.12, 3.66], [9.67, 2.95, 9.78], [8.88, 0.52, 1.83], [1.89, 2.32, 2.6], [0.34, 4.41, 10.96], [3.5, 2.99, 7.76], [2.32, 3.13, 10.29], [9.57, 6.34, 5.45], [9.01, 9.79, 3.64], [5.32, 1.0, 8.79], [2.58, 5.98, 0.62], [8.98, 5.48, 1.42], [7.67, 9.82, 8.44], [0.33, 7.17, 0.36], [2.33, 1.89, 5.36], [4.72, 9.0, 1.92], [6.1, 0.22, 1.59], [8.96, 4.04, 3.87], [4.11, 0.67, 3.84], [1.05, 4.4, 8.34], [0.17, 1.21, 10.43], [6.35, 10.04, 3.91], [1.56, 10.09, 7.26], [10.09, 2.68, 1.39], [4.07, 5.52, 9.41], [7.42, 3.28, 1.99], [7.86, 4.82, 10.1], [4.84, 7.62, 4.72], [10.6, 7.47, 2.66], [2.24, 7.44, 6.29], [9.85, 7.88, 8.04], [8.91, 11.02, 10.37], [4.59, 2.93, 2.59], [7.38, 1.82, 10.88], [2.04, 7.12, 9.35], [5.92, 9.99, 10.4], [7.81, 11.18, 5.97], [8.1, 8.22, 5.83], [9.06, 5.15, 7.47], [6.26, 4.0, 8.29]], "Sn": [[7.05, 0.29, 9.56], [1.69, 3.16, 6.8], [4.56, 10.39, 0.58], [8.19, 3.5, 8.56], [3.61, 8.41, 3.35], [4.53, 5.6, 4.3], [9.9, 4.39, 5.58], [5.9, 5.11, 10.26], [3.97, 7.63, 9.69], [9.41, 7.92, 4.14], [5.88, 2.19, 1.15], [8.9, 2.2, 3.03], [0.82, 0.15, 8.78], [9.42, 9.39, 9.34], [2.07, 5.17, 9.95], [5.85, 0.53, 4.97], [5.04, 3.68, 6.75], [3.84, 2.02, 9.72]], "W": [[3.25, 2.28, 3.74], [1.48, 8.96, 5.88], [7.47, 5.25, 2.5], [8.61, 6.96, 7.15], [9.15, 0.97, 6.55], [1.35, 6.63, 1.81], [7.62, 10.46, 2.65]], "Zn": [[4.19, 10.64, 8.0], [0.72, 3.46, 1.52], [6.99, 8.42, 10.97], [9.62, 7.36, 1.02], [4.37, 7.49, 6.6], [9.52, 4.36, 0.02], [1.33, 8.5, 10.56], [6.84, 9.48, 6.71]]}}, "density": {"method": "The volume that VASP's r²SCAN+rVV10 gave after the learned potential's quench.", "known_error": "It was 4% from the measured density (root mean square) in 45 oxide glasses and dense films.", "g_per_cm3": 6.12}, "thermal_conductivity": {"method": "Calculated by the harmonic theory of Allen and Feldman, in r²SCAN+rVV10 without spin, by our plane-wave PAW DFT code. That relaxed the cell's atoms again at its volume, to 0.003 eV/Å, and found its force constants by perturbation theory, at 500 eV and Γ. They were interpolated to 4×4×4 wavevectors, with the long-ranged forces of the Born charges. A mode's diffusivity sums its couplings to the others by the heat flux, and we gave that sum's delta function a Gaussian's standard deviation of 1 meV, which is four spacings of the lower half of the modes. The modes have Bose–Einstein statistics, and the structure is frozen at every temperature. Anharmonicity, the long free paths of sound waves, any electrons' heat and a film's interfaces are left out.", "known_error": "It usually reads low, and it failed its check on films. For about 55 bulk oxide glasses at room temperature, it gave a median 0.8 of the measured value, and 0.65 to 1.1 for eight in ten. About a quarter of those were measured as diffusivities, which we multiplied by our own heat capacities. For 19 oxide and nitride films the median was 0.8 too, but that range was 0.5 to 1.6, and it predicted the changes between one laboratory's films no better than assuming none. In–Zn and In–Ga–Zn oxides read 0.45 to 0.75, and no oxide of Hf or Zr could be checked. Other temperatures are nearly unchecked, and the cold values can be much lower still, as Si₃N₄'s was at 100 K.", "at_300_k_w_per_m_k": 0.612, "along_x_y_and_z_at_300_k_w_per_m_k": [0.577, 0.629, 0.632], "by_temperature_w_per_m_k": {"100 K": 0.349, "150 K": 0.453, "200 K": 0.524, "250 K": 0.575, "300 K": 0.612, "400 K": 0.66, "500 K": 0.687, "600 K": 0.703}}, "dielectric_response": {"method": "Perturbation theory in r²SCAN+rVV10 by our DFT code, on a shifted 2×2×2 mesh, with the ions' part from the harmonic modes at Γ. One soft mode can dominate that part in a cell.", "known_error": "These weren't themselves checked against measurements. In 356 oxide cells both constants were a median 2% above those of a method in VASP, whose static constant erred by about 25% against measured oxides. That one was 1.6 to 1.8 times too high for five of nine films with much La or Zr, and only 0.4 to 0.6 of the four highest measured constants, those of Nb₂O₅, SrTa₂O₆, LaLuO₃ and a bismuth borate.", "electronic_dielectric_constant": 3.9, "static_dielectric_constant": 12.1, "mean_born_charges_e": {"Ga": 3.24, "O": -1.99, "Sn": 4.12, "W": 5.21, "Zn": 2.26}}, "run_times": ["r²SCAN+rVV10 relaxation, perturbation theory with a field and Allen–Feldman sums in our DFT code (103 atoms): 685 s on 16 vCPUs (AMD EPYC)."]}